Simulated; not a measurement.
{"formula": "La5SnBi2", "space_group": "Pbam", "property": "magnetic ground state among collinear orders", "method": {"name": "r²SCAN+rVV10", "program": "dft", "known_error": "On metals with no moment on V to Ni or in an f shell in our tests, it told rightly whether a magnet has a net moment or is an antiferromagnet in 4 of 7, gave moments to 7 of 18 that have no magnetic order, and made weak magnets' moments several times too large. Its competing phases and elements may have used any of our builds. Put on one zero, their energies agreed within 0.13 meV per atom in nine of ten, but about one magnetic run in fifty ended in another state."}, "notes": ["The moments are spins alone, and a site's is that within a sphere whose radius is about 0.4 of its atom's shortest bond.", "A label such as La1 counts that element's sites, in the structure's order.", "The values with spin–orbit coupling rest on a further run, with no atom moved and the spins started along c. All the others leave it out."], "caution": "Some of these results are doubtful; see the notes after them.", "values": {"magnetic_order": "antiferromagnetic", "kind_of_order_is_decided_in_this_method": false, "net_moment_μB_per_formula_unit": 0.0, "site_moments_μB": {"La1": [0.25, -0.25], "La2": [0.09, -0.09, 0.06, -0.06], "La3": [0.21, -0.21, 0.01, -0.01], "Sn": [0.03, -0.03]}, "with_spin_orbit": {"sizes_of_spin_moments_μB": {"La": {"from": 0.01, "to": 0.27}}}, "without_it_on_the_same_k_points": {"sizes_of_spin_moments_μB": {"La": {"from": 0.01, "to": 0.26}}}, "list_of_orders": [{"order": "spins opposed in none of the La1–La3 pairs at 6.51 Å and all at 6.75 Å", "energy_meV_per_magnetic_atom": -3.0}, {"order": "the ground state's order (spins opposed in none of the La1–La3 pairs at 6.49 Å and all at 6.69 Å)", "energy_meV_per_magnetic_atom": -2.7}, {"order": "parallel spins", "energy_meV_per_magnetic_atom": 0}, {"order": "spins opposed in all of the La1–La3 pairs at 6.49 Å and all at 6.69 Å", "energy_meV_per_magnetic_atom": 2.6}]}, "structure": {"cell": {"a": 8.672, "b": 13.212, "c": 4.806}, "sites": [["La", "2a", 0, 0, 0], ["La", "4g", 0.1478, 0.2854, 0], ["La", "4h", 0.2162, 0.5664, 0.5], ["Sn", "2c", 0, 0.5, 0], ["Bi", "4h", 0.0841, 0.8242, 0.5]], "relaxed_in": "r²SCAN+rVV10", "starting_structure": "a calculated one from the Alexandria database"}, "ground_state": {"method": "r²SCAN+rVV10", "program": "dft", "energy_above_hull_meV_per_atom": 45}, "notes_on_the_results": {"notes": ["By their coarse meshes of k-points, the list's energies can be several meV off.", "The magnetic order is undecided, since the lowest states are too close to rank with confidence. One of them has a net moment of 1.0 μB per formula unit, and the values are for another. Spins are parallel out to 6.63 Å, and opposed in all of the La1–La3 pairs at 6.72 Å and in none at 7.67 Å. The spins form (100) layers 2.2 to 4.3 Å apart, three up and three down. DFT often gives a metal weak moments that the real one lacks, so this one's may not be real.", "This is the lowest state found from 14 collinear starts. The list's distances and energies, per magnetic atom, are from rougher runs with fewer k-points, on the structure relaxed from parallel spins. With the two compared states relaxed and with the full k-points, this state lies 2.5 meV per magnetic atom below parallel spins. The list leaves out further states, from +2.8 up. The atoms that count as magnetic here are 2/5 of the La.", "In its magnetic order, a distortion shifts atoms by up to 0.01 Å, which is averaged out in the structure that is given."]}}